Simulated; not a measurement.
{"property": "core-level binding energies and their shifts (XPS)", "surface": "amorphous Al₂O₃ with 7.2 OH per nm²", "species": "TiCl4 (titanium tetrachloride), adsorbed whole. Its Ti is bonded to 2 O of the surface.", "structure_from": "r²SCAN+rVV10 in our DFT code relaxed it, after a search with a learned potential. It's the lowest structure found in which the adsorbate stays whole, and its reactions, which may lead lower, weren't searched for. In that functional it lies at -1.60 eV from the clean slab and the free adsorbate.", "series": ["Core levels after adsorption of compounds of Ti on amorphous Al₂O₃ with 7.2 OH per nm², changing the ligands", "Core levels after adsorption of the compounds MCl4 on amorphous Al₂O₃ with 7.2 OH per nm², changing the central atom M", "Core levels after adsorption of TiCl4 on hydroxylated amorphous oxides, changing the oxide", "Core levels after adsorption of TiCl4 on hydroxylated Al₂O₃, changing its form and face", "Core levels after adsorption of TiCl4 on amorphous Al₂O₃, changing how the surface is ended"], "slab": "The slab was cut from a glass that the learned potential PET-MAD-S 1.6 quenched from the melt, and that r²SCAN+rVV10 relaxed to zero stress. Its lower part is held, and carries three split water molecules. That potential placed the water, and annealed the slab, and r²SCAN+rVV10 then chose among several forms. Here its cell has 36 Al, 61 O, 14 H, Ti and 4 Cl in all, on 1.11 nm², which makes 0.90 of the added species per nm². This is one patch of 1.1 nm² of one glass, whose sites differ from each other and from other patches'. The clean face is metastable, as a rearranged form of a slab of 111 atoms lies about 1.0 eV lower in r²SCAN+rVV10.", "definition": "A binding energy is the energy that takes one electron out of that atom's core shell, with the other electrons relaxed and the nuclei held, as in the main line of an X-ray photoelectron spectrum (XPS). It counts from the clean face's vacuum level, with the substrate's own lines held where they are on the clean face, as spectra are aligned in practice. A measured spectrum counts from the sample's Fermi level, and so lies several eV lower, so it's the distances between the lines here, the substrate's included, that compare with one. A shift is this line less the other, so that a positive one is a higher binding energy. Its initial-state part is the change in the depth of the shell's Kohn–Sham level without a hole, and its final-state part is the rest, which is negative where the hole is better screened. Satellites, multiplets and vibrations are left out.", "method": "Plane-wave PAW DFT in VASP 6.6.1, in r²SCAN, HSE06 and PBEsol, all on that one structure, with a cutoff of 450 eV, real-space projectors, Gaussian smearing of 0.05 eV, the Γ point, and the Coulomb kernel cut off across the vacuum. The PAW files are Al_GW, O, H, Ti_sv and Cl_GW. Each energy is the difference of two self-consistent total energies, with and without the hole (ΔSCF). The hole is spherical and has no spin, and the rest of the core is frozen. The runs have no spin. The electron leaves the slab. Our own classical correction turns the thin slab, with a hole in every cell, into a thick solid with one hole. It treats the hole as a charge in a layered dielectric (after Komsa and Pasquarello, Phys. Rev. Lett. 110, 095505, 2013), whose permittivity is the slab's own answer to a field in r²SCAN. With a hole the bands' fillings are held, with few or no empty bands, so VASP's warnings of too few bands and of their order are expected. The energy is minimised until a step gains under 3 meV, or for at most 16 steps (twice, if those still gain over 30), in PBEsol from the ground state's orbitals, and then in each other functional from the last one's. That aims at the state which grows out of the ground state, though where the hole pulls an empty level down, electrons can drift into it. Charges are Bader's, from critic2, and count the hole's own. They're only a rough guide to a shift, since a hole makes its atom's basin swell, and the border between two atoms of one element moves easily. So a species' gain of Bader electrons overstates what the hole draws from the slab, most of all where its atom is bonded to the surface. A bond here is a distance within about 0.4 Å of the sum of two covalent radii.", "scale": "The calculation gives only differences, so each functional is made to match one measured line of each element, which no shift depends on: Ti 2p3/2 at 453.8 eV from the Fermi level in titanium (as given by the X-Ray Data Booklet), with HSE06 made to match r²SCAN on TiCl4 gas instead; Cl 2p3/2 at 207.39 eV in HCl gas (as given by Beach, 1985); O 1s at 539.9 eV in H2O gas (as given by Ozaki et al., 2016); Al 2p3/2 at 72.7 eV from the Fermi level in aluminium (as given by Preobrajenski et al., 2021), with HSE06 made to match r²SCAN on AlCl3 gas instead. ", "known_errors": "Our lab check was on OH, water and small molecules on oxides, half of them on TiO₂. r²SCAN missed 14 measured shifts between two lines of one element in one sample by 0.30 eV on average, or 11% of their mean size (HSE06 by 0.31 eV and PBEsol by 0.29 eV), and by 1.1 at most, and had the right sign in 14 of the 14 of 0.2 eV or more. It missed 4 distances between lines of unlike elements by 0.34 eV on average, or 0.16% (HSE06 by 0.26 eV and PBEsol by 0.53 eV), and by 0.5 at most. That met our own marks. It had no case like this one, with such a species on this sort of substrate, so these values' errors may be larger. A transition metal's own line in a compound is less sure: r²SCAN missed 6 measured shifts of Ti, Cr, Fe and Co between gases by 0.45 eV on average, or 18% (HSE06 by 0.30 eV). The scale of Ti and Al is set in a metallic crystal, and carries over to other materials less well. On such scales r²SCAN's binding energies of gases were off from measurements by -0.1 to +0.1 eV for Sn, -1.2 to -0.3 eV for Ti, -1.1 to -0.3 eV for Cr, +0.3 to +0.4 eV for Fe and +0.2 to +0.9 eV for Co (at most 0.3%), and no other element was tested. A distance between such a line and another element's has that error too, and shifts between like compounds should be surer. On the molecules by which we chose the PAW files, r²SCAN's shifts differed on average from those of all-electron PySCF, whose whole core relaxes, by 0.09 eV for Ti (3%; 3 molecules; 0.10 eV in the final-state part alone), 0.09 eV for Cl (3%; 7 molecules; 0.03 eV in the final-state part alone), 0.03 eV for O (2%; 8 molecules; 0.05 eV in the final-state part alone) and 0.15 eV for Al (6%; 6 molecules; 0.09 eV in the final-state part alone). In tests on a few insulators and semiconductors, a line moved by 0.03 eV on average and 0.16 at most with the holes twice as far apart, at the same coverage (21 holes, in PBEsol); by 0.03 eV on average and 0.10 at most with a thicker slab (9 holes, in PBEsol); by 0.01 eV on average and 0.08 at most with a finer k-mesh (15 holes, in PBEsol); by 0.03 eV on average and 0.13 at most with a cutoff of 600 eV and exact projectors (9 holes, in r²SCAN). Between our thin slabs of one compound, the distance of the substrate's own lines from each other varies by up to about 0.4 eV (0.7 in SrTiO₃). No shift of a surface species from a free molecule was checked against measurements, and such a one also has the error of the face's vacuum level. The lines are for this coverage, and include the field of the species in the other cells. In three PBEsol tests outside metals, a quarter of the coverage moved a line by 0.14 to 0.37 eV, or 14 to 27% of the species' change to the vacuum level. A line also depends on its structure: bonds 0.02 Å shorter moved one molecule's Hf 4f by 0.22 eV.", "substrate": {"about": "Its own lines are of a hole on one atom near the clean slab's middle, which is only 5 Å under its outermost atoms, moved by their initial-state shifts to the mean of that element's atoms there.", "binding_energy_eV": {"Al 2p3/2": {"r²SCAN": 79.2, "HSE06": 79.16, "PBEsol": 78.93}, "O 1s": {"r²SCAN": 536.03, "HSE06": 535.99, "PBEsol": 536.04}}, "standard_deviation_of_those_atoms'_levels_in_r²SCAN_eV": {"Al": 0.38, "O": 0.44}, "electronic_permittivity_in_the_slab's_middle_in_r²SCAN": 2.8, "change_of_the_vacuum_level_from_the_clean_face's_in_r²SCAN_eV": 0.71}, "lines": [{"line": "Ti 2p3/2", "atom": "Ti1", "which_is": "Ti in TiCl4, bonded to 4 Cl, and to 2 O of the surface", "atoms_like_it_with_itself": 1, "bond_lengths_ang": {"Cl": [2.2, 2.26, 2.28, 2.31], "surface O": [2.12, 2.45]}, "height_over_the_clean_face's_outermost_heavy_atom_ang": 0.0, "rerun": "So r²SCAN and HSE06 were run again from r²SCAN's own ground state, which stops sooner, with less of that transfer, and those are the values here. Where a transfer is real, the first value may be the better one. PBEsol's correction for the images takes the new dipole too. At first r²SCAN gave 463.02 eV.", "doubt": "Its energy was slow to settle, probably as electrons drifted into a level that the hole pulls down. So every functional's value may include some or all of that transfer, and a measured line may be split, or lie higher. ", "binding_energy_eV": {"r²SCAN": 463.24, "HSE06": 463.41, "PBEsol": 462.72}, "shifts": [{"from": "free TiCl4's Ti bonded to 4 Cl", "eV": {"r²SCAN": -1.71, "HSE06": -1.55, "PBEsol": -1.83}, "initial-state_part_in_r²SCAN_eV": -0.41, "final-state_part_in_r²SCAN_eV": -1.3}], "in_r²SCAN": {"bader_charge_without_and_with_the_hole_e": [2.11, 1.83], "species'_gain_of_bader_electrons_with_the_hole": 0.39, "correction_for_the_hole's_images_already_included_eV": 2.94}}, {"line": "Cl 2p3/2", "atom": "Cl2", "which_is": "Cl in TiCl4, bonded to Ti", "atoms_like_it_with_itself": 4, "bond_lengths_ang": {"Ti": [2.31]}, "height_over_the_clean_face's_outermost_heavy_atom_ang": 0.1, "binding_energy_eV": {"r²SCAN": 203.62, "HSE06": 203.65, "PBEsol": 203.61}, "shifts": [{"from": "free TiCl4's Cl bonded to Ti", "eV": {"r²SCAN": -2.41, "HSE06": -2.42, "PBEsol": -2.42}, "initial-state_part_in_r²SCAN_eV": -1.45, "final-state_part_in_r²SCAN_eV": -0.96}], "in_r²SCAN": {"bader_charge_without_and_with_the_hole_e": [-0.61, 0.04], "species'_gain_of_bader_electrons_with_the_hole": 0.14, "range_of_the_like_atoms'_initial-state_shifts_from_this_one_eV": [-0.04, 0.1], "correction_for_the_hole's_images_already_included_eV": 2.96}}, {"line": "O 1s", "atom": "O3", "which_is": "surface O bonded to 2 Al, and to Ti of the species", "atoms_like_it_with_itself": 1, "bond_lengths_ang": {"Al": [1.78, 1.78], "species Ti": [2.45]}, "hydrogen_bonds": ["accepted from O, 1.53 Å from the H"], "height_over_the_clean_face's_outermost_heavy_atom_ang": -2.4, "binding_energy_eV": {"r²SCAN": 536.09, "HSE06": 536.05, "PBEsol": 536.09}, "shifts": [{"from": "the substrate's own line", "eV": {"r²SCAN": 0.06, "HSE06": 0.06, "PBEsol": 0.05}, "initial-state_part_in_r²SCAN_eV": 0.37, "final-state_part_in_r²SCAN_eV": -0.31}], "in_r²SCAN": {"bader_charge_without_and_with_the_hole_e": [-1.58, -0.92], "correction_for_the_hole's_images_already_included_eV": 2.76}}, {"line": "O 1s", "atom": "O4", "which_is": "surface O bonded to H and Al, and to Ti of the species", "atoms_like_it_with_itself": 1, "bond_lengths_ang": {"H": [0.97], "Al": [1.81], "species Ti": [2.12]}, "height_over_the_clean_face's_outermost_heavy_atom_ang": -0.3, "binding_energy_eV": {"r²SCAN": 537.33, "HSE06": 537.34, "PBEsol": 537.24}, "shifts": [{"from": "the substrate's own line", "eV": {"r²SCAN": 1.3, "HSE06": 1.35, "PBEsol": 1.2}, "initial-state_part_in_r²SCAN_eV": 0.98, "final-state_part_in_r²SCAN_eV": 0.32}], "in_r²SCAN": {"bader_charge_without_and_with_the_hole_e": [-1.41, -0.88], "correction_for_the_hole's_images_already_included_eV": 2.91}}], "agreement_of_the_functionals": {"shifts_whose_sign_they_agree_on": 3, "shifts_whose_sign_they_disagree_on": 0, "other_shifts_within_0.1_eV_of_zero_in_one_or_more": 1, "their_mean_span": "0.12 eV, or 9% of the shifts' mean size"}, "clean_face's_top_atoms'_binding_energies_in_r²SCAN_eV": ["O bonded to H and 2 Al, 1.3 Å deep: 537.32", "O bonded to H and 2 Al, 2.4 Å deep: 537.54", "O bonded to H and Al, 0.0 Å deep: 536.31", "O bonded to H and Al, 0.5 Å deep: 537.19", "O bonded to H and 3 Al, 2.9 Å deep: 537.35", "O bonded to 3 Al, 2.8 Å deep: 535.97", "O bonded to 3 Al, 2.8 Å deep: 536.76", "O bonded to 2 Al, 2.5 Å deep: 535.84"], "structure": {"about": "In Å, with z along the outward normal. The atoms with lines are numbered, and the rest of the species and the slab's nearest atoms follow.", "cell_ang": [[10.363, 0.0, 0.0], [-0.074, 10.699, 0.0], [0.0, 0.0, 24.0]], "atoms": ["Ti1 0.00 0.00 0.00", "Cl2 -0.34 2.28 0.13", "O3 0.35 0.56 -2.36", "O4 -2.09 -0.04 -0.32", "Cl 2.25 0.07 0.11", "Cl -0.29 -0.48 2.13", "Cl -0.18 -2.10 -0.88", "H -2.35 0.86 -0.06", "H -1.07 0.12 -2.70", "Al 1.26 -0.58 -3.39", "Al 0.03 2.22 -2.91", "Al -3.34 -0.58 -1.51", "O -1.97 -0.22 -3.06", "H 0.84 4.69 -0.04", "O -3.95 1.01 -1.98", "H 1.76 6.86 -1.44", "O -1.70 2.34 -2.81", "O 0.09 -1.69 -4.01", "O 2.23 0.45 -4.46", "H -5.54 -1.21 -0.29", "O 1.29 3.42 -2.44", "O 0.25 2.48 -4.69", "O -4.77 -1.53 -0.77", "O -3.11 -2.21 -2.31", "O 1.77 6.78 -2.41", "O 2.88 -1.23 -2.81", "Al -1.78 -1.96 -3.59", "H -1.30 5.10 -1.21", "O 0.81 5.45 -0.63", "O -6.52 1.60 -2.40", "O -1.24 -3.63 -3.77"]}, "run_times": ["the ground state of a slab in VASP, in PBEsol and then r²SCAN and then HSE06, with its answer to a field (116 atoms): 1,110 s on 16 vCPUs (AMD EPYC).", "a core hole of a slab in VASP, in PBEsol and then r²SCAN and then HSE06, 4 runs (116 atoms): 349 to 1,440 s each on 16 vCPUs (AMD EPYC, Intel Xeon).", "a core hole of a slab in VASP, in r²SCAN and then HSE06 (116 atoms): 1,092 s on 16 vCPUs (AMD EPYC)."]}